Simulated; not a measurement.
{"material": "amorphous SiO₂/largely crystalline HfO₂ with an oxide layer of 50% Hg and 50% Ta", "family": "dipole layers between amorphous silica and largely crystalline hafnia", "design": {"dopant": "Hg", "codopant": "Ta", "share": 50}, "added_cations_1e14_per_cm2": {"Hg": 3.63, "Ta": 3.63}, "method": "Learned potentials made this structure. NEP89 quenched the two films, and PET-MAD relaxed them, and then, with every mass set to 25 u, melted the middle of the stack at 5000 K, held it at 3200 K for 4.5 ps, cooled it to 1400 K in 9 ps and then to 100 K, and relaxed it. r²SCAN at 500 eV (PAW, Γ point, dipole correction) then relaxed it for up to 12 steps, towards 0.12 eV/Å. Atoms tagged 0 stayed where the potentials put them, and those tagged 2 moved as one body. The undoped stacks' and crystalline oxides' values were calculated beforehand in the DFT code, with the same PAW files. A threshold shift is the vacuum step of a blank, which is the same stack with a layer of HfO₂, less this stack's.", "check_against_measurements": "This method missed its check: for six elements, differences between mean shifts were 0.32 V off, where 0.25 was allowed and predicting no change gives 0.44. That supports a large change's direction, and not its size. The other quantities are unchecked. No measured shift was compared for Hg.", "limits": "There is no silicon channel, gate metal or fixed charge, and the layer was put at the interface by hand. The potentials have no explicit long-range electrostatics. PET-MAD's energies favour large dipoles more than r²SCAN's do, so it probably exaggerates differences between layers. The slab's free faces can set its gap. The melt's height is fixed by an assumed volume for each oxide, which the added thickness mostly repeats.", "note": "This is one small glass. Its step scatters from glass to glass by 0.6 to 1.2 V, depending on the layer, so only the mean of many is a prediction. A state's shares are as the DFT code divides it among the atoms, and another division would give other shares.", "zero_of_the_shifts": "The blank only adds HfO₂ to HfO₂, which should shift nothing, yet its vacuum step lies 0.26 ± 0.05 V from that of the stack with no layer, for an unknown cause. So the zero of these shifts is unsure by about that much, and those from the blank were mostly more negative than the measured ones.", "r2SCAN": {"vacuum_step_hafnia_less_silica_eV": -0.409, "slab_gap_eV": 1.427, "highest_filled_state_shares": {"O": 0.96, "Si": 0.0, "Hf": 0.04, "Hg": 0.0, "Ta": 0.0}, "lowest_empty_state_shares": {"O": 0.42, "Si": 0.0, "Hf": 0.04, "Hg": 0.51, "Ta": 0.03}, "threshold_shift_V": -0.542, "largest_force_left_eV_per_angstrom": 0.924, "dopants": {"Hg": {"effective_coordination_number": 2.28, "oxygen_bond_angstrom": 2.067, "share_of_its_oxygens_on_Si": 0.33, "share_of_its_oxygens_on_Hf": 0.56}, "Ta": {"effective_coordination_number": 4.72, "oxygen_bond_angstrom": 1.918, "share_of_its_oxygens_on_Si": 0.05, "share_of_its_oxygens_on_Hf": 0.84}}, "Si_O_Si_bridges": 43, "oxygens_on_one_Si": 10, "O_O_bonds": 0}, "structure_from_the_learned_potentials": {"cell_angstrom": [10.5, 10.5, 29.0], "elements": "O O O O Si O O Si O O O Si O O Si O O Si O O O O O O O O O O Si O Si O Si O O Si O Si O O O O Si O Si O O Si O O Si Si Si O O Si O O O O O Si Si O Si Si O Si Si Si O O O O O O O O O O Hf Hf Hf Hf Hf O Hf O O Hf Hf O O O O O O O O Hf O O O Hf Hf O Hf O O Hf Hf O Hf O O Hf O O O O O O Hf O O Hf Hf Hf O O Hf Hf Hf O Hf O O O O O O O O O O O O O O Hg Ta O O Hg O Ta O Ta O Hg O Hg O O Ta O", "tags": "0100001010110000100011001011011001110111011010101010100011111110001101102121212122212111221212222211221212211112222121111221121121112222111112211111111111111111111111", "positions_angstrom": [[1.927, 1.31, 7.508], [3.947, 8.186, 19.103], [3.949, 4.829, 5.737], [0.362, 1.265, 5.387], [1.901, 1.433, 5.875], [4.692, 8.739, 5.253], [6.804, 6.319, 12.252], [2.369, 4.428, 5.867], [1.434, 1.576, 11.962], [0.579, 6.617, 7.31], [0.151, 6.673, 11.619], [4.951, 4.051, 16.265], [9.398, 4.539, 7.088], [5.057, 4.369, 7.937], [8.849, 8.543, 5.932], [2.846, 0.21, 5.361], [0.786, 9.465, 11.824], [0.757, 1.27, 8.624], [10.086, 7.746, 5.211], [2.122, 8.178, 5.732], [9.415, 0.768, 11.786], [8.709, 4.915, 11.194], [7.41, 8.107, 5.3], [7.438, 3.297, 8.313], [5.468, 2.821, 10.003], [5.612, 6.641, 6.546], [4.885, 7.931, 9.435], [2.548, 8.313, 10.34], [5.364, 5.053, 6.506], [0.642, 4.069, 11.7], [4.539, 2.888, 11.328], [6.166, 9.104, 7.371], [8.04, 3.655, 6.836], [3.047, 3.386, 10.972], [0.106, 5.193, 9.405], [8.977, 8.28, 9.144], [9.86, 1.13, 7.82], [0.386, 0.435, 12.408], [4.457, 1.326, 11.755], [0.853, 2.551, 9.59], [2.357, 2.89, 5.313], [8.442, 9.638, 9.885], [7.506, 5.985, 10.861], [6.804, 4.389, 6.025], [1.506, 2.887, 11.046], [1.598, 4.3, 7.322], [4.7, 9.244, 11.681], [5.981, 8.136, 6.063], [6.828, 0.412, 11.491], [1.528, 5.65, 5.112], [5.29, 0.119, 11.063], [9.491, 1.085, 6.233], [6.133, 3.92, 9.052], [8.904, 10.156, 5.781], [3.611, 9.394, 7.559], [0.962, 7.053, 5.793], [5.26, 3.839, 12.446], [0.051, 8.195, 9.483], [8.146, 7.104, 9.87], [1.148, 10.486, 9.51], [6.453, 5.218, 9.914], [8.268, 10.141, 11.442], [4.049, 7.964, 10.863], [8.875, 8.168, 7.506], [4.966, 9.235, 8.45], [0.256, 5.11, 7.826], [4.111, 6.709, 11.827], [10.291, 5.25, 10.997], [3.306, 9.262, 5.959], [1.14, 9.062, 10.281], [5.157, 0.014, 9.436], [8.444, 2.309, 6.012], [2.463, 6.585, 23.826], [0.541, 0.337, 13.995], [2.459, 1.336, 23.829], [5.743, 4.572, 14.938], [5.961, 9.025, 23.885], [7.576, 10.104, 18.361], [4.208, 1.376, 21.875], [3.356, 8.212, 16.585], [9.462, 5.214, 22.354], [4.211, 2.629, 23.459], [0.712, 7.878, 23.456], [7.908, 1.026, 19.82], [7.71, 7.878, 23.456], [1.132, 7.918, 18.289], [0.555, 6.423, 19.524], [1.689, 2.426, 18.558], [7.71, 1.378, 21.874], [0.712, 2.628, 23.457], [8.811, 4.004, 18.71], [2.462, 9.026, 23.888], [2.361, 5.646, 20.181], [0.713, 4.099, 22.068], [0.707, 1.377, 21.873], [2.462, 3.777, 23.886], [9.46, 6.582, 23.826], [7.708, 6.628, 21.872], [6.283, 8.298, 20.493], [2.47, 9.436, 18.135], [5.96, 6.585, 23.826], [9.462, 3.774, 23.88], [4.508, 0.132, 18.017], [2.464, 10.464, 22.36], [0.73, 1.162, 19.696], [5.961, 1.336, 23.829], [5.961, 5.214, 22.355], [8.823, 3.318, 16.842], [9.266, 7.742, 19.296], [7.521, 6.778, 19.768], [5.125, 2.104, 18.729], [7.711, 9.351, 22.068], [5.961, 10.465, 22.359], [9.462, 9.022, 23.88], [5.962, 3.776, 23.883], [9.241, 9.109, 17.734], [4.209, 6.626, 21.869], [9.08, 3.118, 13.83], [4.052, 3.68, 19.071], [2.302, 10.415, 20.029], [2.592, 5.726, 17.565], [4.211, 4.099, 22.069], [4.211, 7.876, 23.456], [3.398, 3.656, 16.059], [0.19, 4.843, 18.309], [7.712, 2.629, 23.457], [1.771, 3.832, 17.179], [5.151, 6.0, 13.448], [4.211, 9.349, 22.07], [5.905, 5.513, 20.181], [7.002, 6.502, 16.342], [4.146, 5.67, 19.151], [9.463, 10.464, 22.357], [0.715, 9.35, 22.07], [2.462, 5.214, 22.356], [7.711, 4.101, 22.067], [7.744, 5.575, 18.096], [9.246, 5.384, 20.271], [5.916, 0.417, 20.127], [9.546, 10.443, 20.281], [0.796, 5.013, 15.638], [9.462, 1.332, 23.829], [0.71, 6.625, 21.872], [0.874, 7.852, 15.328], [0.455, 10.478, 18.011], [8.336, 9.0, 12.577], [3.352, 6.253, 14.509], [5.985, 7.244, 14.754], [9.397, 10.388, 16.094], [7.219, 3.402, 13.106], [2.363, 6.826, 15.948], [6.391, 7.723, 18.036], [2.29, 0.015, 16.356], [0.351, 7.276, 13.493], [0.607, 2.492, 15.954], [0.594, 0.614, 15.865], [7.004, 2.723, 19.137], [9.614, 4.094, 15.359], [5.563, 2.655, 16.884], [5.357, 10.274, 15.913], [8.392, 7.934, 16.427], [7.116, 9.381, 14.243], [8.436, 5.502, 15.25], [5.186, 5.378, 17.243], [5.595, 9.129, 19.024], [9.506, 2.366, 19.645]]}, "structure_after_r2SCAN": {"cell_angstrom": [10.5, 10.5, 29.0], "elements": "O O O O Si O O Si O O O Si O O Si O O Si O O O O O O O O O O Si O Si O Si O O Si O Si O O O O Si O Si O O Si O O Si Si Si O O Si O O O O O Si Si O Si Si O Si Si Si O O O O O O O O O O Hf Hf Hf Hf Hf O Hf O O Hf Hf O O O O O O O O Hf O O O Hf Hf O Hf O O Hf Hf O Hf O O Hf O O O O O O Hf O O Hf Hf Hf O O Hf Hf Hf O Hf O O O O O O O O O O O O O O Hg Ta O O Hg O Ta O Ta O Hg O Hg O O Ta O", "tags": "0100001010110000100011001011011001110111011010101010100011111110001101102121212122212111221212222211221212211112222121111221121121112222111112211111111111111111111111", "positions_angstrom": [[1.927, 1.31, 7.508], [3.71, 7.508, 18.92], [3.949, 4.829, 5.737], [0.362, 1.265, 5.387], [1.901, 1.433, 5.875], [4.692, 8.739, 5.253], [6.694, 6.297, 12.282], [2.369, 4.428, 5.867], [1.296, 1.53, 12.082], [0.579, 6.617, 7.31], [0.385, 6.64, 11.521], [4.642, 3.729, 16.058], [9.398, 4.539, 7.088], [5.057, 4.369, 7.937], [8.849, 8.543, 5.932], [2.846, 0.21, 5.361], [0.937, 9.406, 11.784], [0.757, 1.27, 8.624], [10.086, 7.746, 5.211], [2.122, 8.178, 5.732], [9.367, 0.546, 11.79], [8.741, 5.037, 11.321], [7.41, 8.107, 5.3], [7.438, 3.297, 8.313], [5.417, 2.754, 9.956], [5.612, 6.641, 6.546], [4.887, 7.895, 9.393], [2.483, 8.202, 10.119], [5.364, 5.053, 6.506], [0.611, 4.038, 11.722], [4.477, 2.786, 11.272], [6.166, 9.104, 7.371], [8.04, 3.655, 6.836], [2.975, 3.25, 10.964], [0.069, 5.139, 9.398], [8.867, 8.266, 9.131], [9.86, 1.13, 7.82], [0.347, 0.277, 12.412], [4.452, 1.249, 11.765], [0.783, 2.496, 9.652], [2.357, 2.89, 5.313], [8.258, 9.596, 9.843], [7.465, 5.985, 10.902], [6.804, 4.389, 6.025], [1.427, 2.802, 11.111], [1.598, 4.3, 7.322], [4.486, 9.13, 11.666], [5.981, 8.136, 6.063], [6.751, 0.118, 11.704], [1.528, 5.65, 5.112], [5.227, -0.028, 11.134], [9.491, 1.085, 6.233], [6.115, 3.878, 9.049], [8.904, 10.156, 5.781], [3.611, 9.394, 7.559], [0.962, 7.053, 5.793], [5.163, 3.789, 12.376], [-0.081, 8.214, 9.536], [8.049, 7.049, 9.816], [1.138, 10.455, 9.473], [6.463, 5.09, 10.012], [8.209, 9.942, 11.436], [3.943, 7.874, 10.737], [8.875, 8.168, 7.506], [4.966, 9.235, 8.45], [0.256, 5.11, 7.826], [3.962, 6.564, 11.645], [10.316, 5.233, 10.985], [3.306, 9.262, 5.959], [1.117, 9.021, 10.212], [5.184, -0.046, 9.5], [8.444, 2.309, 6.012], [2.128, 5.892, 23.586], [0.397, -0.02, 13.986], [2.124, 0.643, 23.588], [5.559, 4.513, 14.885], [5.626, 8.332, 23.644], [7.271, 9.562, 18.119], [3.873, 0.682, 21.634], [2.944, 7.479, 16.533], [9.126, 4.521, 22.114], [3.876, 1.936, 23.218], [0.377, 7.184, 23.216], [7.561, 0.47, 19.586], [7.375, 7.185, 23.216], [0.85, 7.349, 18.382], [0.228, 5.72, 19.361], [1.448, 1.568, 18.178], [7.375, 0.685, 21.633], [0.376, 1.934, 23.217], [8.458, 3.379, 18.424], [2.127, 8.333, 23.648], [2.015, 4.889, 19.984], [0.378, 3.406, 21.828], [0.372, 0.684, 21.632], [2.126, 3.084, 23.646], [9.125, 5.889, 23.586], [7.373, 5.935, 21.631], [5.961, 7.696, 20.259], [2.183, 8.751, 18.024], [5.624, 5.892, 23.586], [9.126, 3.08, 23.639], [4.201, -0.506, 17.818], [2.128, 9.771, 22.119], [0.415, 0.524, 19.504], [5.626, 0.643, 23.588], [5.626, 4.521, 22.115], [8.494, 2.78, 16.533], [8.906, 7.068, 18.954], [7.173, 6.159, 19.549], [4.76, 1.547, 18.289], [7.376, 8.658, 21.828], [5.626, 9.772, 22.118], [9.127, 8.329, 23.639], [5.627, 3.083, 23.643], [8.99, 8.601, 17.666], [3.874, 5.933, 21.629], [8.961, 2.89, 13.579], [3.563, 3.078, 18.583], [1.978, 9.775, 19.863], [2.232, 5.234, 17.506], [3.876, 3.406, 21.829], [3.876, 7.183, 23.216], [3.085, 3.49, 15.721], [-0.095, 4.133, 18.077], [7.376, 1.936, 23.217], [1.616, 3.263, 17.157], [4.921, 5.899, 13.239], [3.876, 8.656, 21.829], [5.586, 4.847, 19.914], [6.675, 5.953, 16.201], [3.786, 5.219, 19.041], [9.128, 9.771, 22.116], [0.38, 8.657, 21.83], [2.126, 4.521, 22.116], [7.376, 3.408, 21.827], [7.442, 5.014, 17.799], [8.893, 4.725, 20.01], [5.61, -0.183, 19.886], [9.219, 9.784, 19.938], [0.605, 4.635, 15.479], [9.126, 0.639, 23.589], [0.375, 5.932, 21.632], [0.628, 7.373, 15.343], [0.251, 9.793, 17.786], [8.454, 8.641, 12.339], [3.077, 5.895, 14.233], [5.569, 7.389, 14.616], [9.223, 9.944, 15.94], [7.103, 3.265, 12.939], [1.993, 6.09, 15.735], [6.164, 7.2, 17.801], [2.165, -0.589, 16.08], [0.357, 7.124, 13.401], [0.407, 2.101, 15.795], [0.43, 0.202, 15.86], [6.649, 2.11, 18.783], [9.422, 3.693, 15.214], [5.186, 2.229, 16.499], [4.143, 8.835, 15.314], [8.067, 7.563, 16.149], [7.937, 8.346, 14.252], [8.25, 5.122, 15.134], [4.853, 4.962, 17.157], [5.332, 8.592, 18.782], [9.202, 1.74, 19.342]]}, "run_times": ["melt and quench of 2 cells with the learned potential PET-MAD, 64 runs (166 atoms): 2,967 to 5,848 s each on 4 vCPUs (AMD EPYC, Intel Xeon).", "r²SCAN relaxation, 120 runs (166 atoms): 178 to 1,209 s each on 16 vCPUs (AMD EPYC, Intel Xeon).", "HSE06 single point, 3 runs (166 atoms): 631 to 930 s each on 16 vCPUs (AMD EPYC, Intel Xeon)."]}